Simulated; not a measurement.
{"material": "amorphous SiO₂/largely crystalline HfO₂ with an oxide layer of 75% Li and 25% Pb", "family": "dipole layers between amorphous silica and largely crystalline hafnia", "design": {"dopant": "Li", "codopant": "Pb", "share": 25}, "added_cations_1e14_per_cm2": {"Li": 5.44, "Pb": 1.81}, "method": "Learned potentials made this structure. NEP89 quenched the two films, and PET-MAD relaxed them, and then, with every mass set to 25 u, melted the middle of the stack at 5000 K, held it at 3200 K for 4.5 ps, cooled it to 1400 K in 9 ps and then to 100 K, and relaxed it. r²SCAN at 500 eV (PAW, Γ point, dipole correction) then relaxed it for up to 12 steps, towards 0.12 eV/Å. Atoms tagged 0 stayed where the potentials put them, and those tagged 2 moved as one body. The undoped stacks' and crystalline oxides' values were calculated beforehand in the DFT code, with the same PAW files. A threshold shift is the vacuum step of a blank, which is the same stack with a layer of HfO₂, less this stack's.", "check_against_measurements": "This method missed its check: for six elements, differences between mean shifts were 0.32 V off, where 0.25 was allowed and predicting no change gives 0.44. That supports a large change's direction, and not its size. The other quantities are unchecked. No measured shift was compared for Li. No measured shift was compared for Pb.", "limits": "There is no silicon channel, gate metal or fixed charge, and the layer was put at the interface by hand. The potentials have no explicit long-range electrostatics. PET-MAD's energies favour large dipoles more than r²SCAN's do, so it probably exaggerates differences between layers. The slab's free faces can set its gap. The melt's height is fixed by an assumed volume for each oxide, which the added thickness mostly repeats.", "note": "This is one small glass. Its step scatters from glass to glass by 0.6 to 1.2 V, depending on the layer, so only the mean of many is a prediction. A state's shares are as the DFT code divides it among the atoms, and another division would give other shares.", "zero_of_the_shifts": "The blank only adds HfO₂ to HfO₂, which should shift nothing, yet its vacuum step lies 0.26 ± 0.05 V from that of the stack with no layer, for an unknown cause. So the zero of these shifts is unsure by about that much, and those from the blank were mostly more negative than the measured ones.", "threshold_shift_of_all_cells_V": {"mean": -0.996, "standard_error": 0.079, "cells": 126, "mean_from_the_stack_with_no_layer": -0.726}, "r2SCAN": {"vacuum_step_hafnia_less_silica_eV": -1.021, "slab_gap_eV": 3.961, "highest_filled_state_shares": {"O": 0.79, "Si": 0.0, "Hf": 0.04, "Pb": 0.15, "Li": 0.01}, "lowest_empty_state_shares": {"O": 0.38, "Si": 0.01, "Hf": 0.11, "Pb": 0.46, "Li": 0.05}, "threshold_shift_V": -0.269, "largest_force_left_eV_per_angstrom": 0.102, "dopants": {"Li": {"effective_coordination_number": 3.07, "oxygen_bond_angstrom": 1.923, "share_of_its_oxygens_on_Si": 0.39, "share_of_its_oxygens_on_Hf": 0.61}, "Pb": {"effective_coordination_number": 3.05, "oxygen_bond_angstrom": 2.303, "share_of_its_oxygens_on_Si": 0.17, "share_of_its_oxygens_on_Hf": 0.83}}, "Si_O_Si_bridges": 47, "oxygens_on_one_Si": 3, "O_O_bonds": 0}, "structure_from_the_learned_potentials": {"cell_angstrom": [10.5, 10.5, 28.0], "elements": "O O O Si O Si Si Si Si O O O Si O O Si O O Si O Si O O Si O Si O Si O Si O O O O O Si O O Si O Si O O O O O O Si O O O O O O O Si O Si Si Si Si O Si O O O O O Si O O O O Hf O Hf Hf O O O O O O O O O Hf Hf O O O Hf O Hf O O O O Hf O Hf O O O Hf O Hf Hf O O O O Hf Hf Hf O Hf Hf O Hf O O O Hf Hf Hf O O O Hf O Hf O O O O O O O O Hf O O O Pb Pb Li Li Li O Li Li Li O O O O", "tags": "1010011110010111110000110000100011111101010100100001000111101011010101002212212212222111212111222221221121112122122111121111221212211121211112221111111111111", "positions_angstrom": [[2.899, 5.303, 10.182], [8.64, 5.703, 7.649], [2.2, 9.806, 9.307], [5.654, 4.928, 6.839], [6.681, 10.021, 8.948], [5.994, 0.972, 9.253], [0.672, 4.243, 12.021], [2.63, 6.338, 11.395], [1.598, 4.808, 9.324], [6.353, 4.644, 8.285], [8.553, 8.902, 7.53], [1.347, 2.812, 12.384], [1.719, 0.686, 8.63], [9.181, 2.033, 11.124], [8.183, 6.256, 12.287], [9.306, 0.389, 11.347], [4.692, 0.637, 10.159], [0.393, 0.305, 11.834], [2.967, 1.622, 6.06], [2.766, 3.223, 5.749], [8.082, 9.222, 9.028], [2.188, 3.916, 8.118], [5.902, 6.455, 10.864], [1.496, 1.446, 11.488], [8.873, 7.211, 5.501], [7.969, 4.474, 8.495], [9.904, 9.843, 5.489], [2.728, 4.519, 6.703], [9.882, 4.435, 12.93], [0.227, 0.651, 6.03], [0.451, 7.987, 6.871], [4.494, 1.259, 5.567], [7.471, 3.616, 12.393], [9.123, 10.18, 9.878], [8.273, 4.31, 10.05], [2.867, 8.351, 9.459], [1.482, 1.697, 9.883], [6.48, 8.382, 12.052], [8.563, 2.838, 6.107], [4.196, 9.255, 12.109], [8.208, 5.837, 6.078], [6.814, 2.063, 10.162], [2.876, 1.287, 7.655], [2.847, 0.796, 12.023], [8.455, 3.114, 7.721], [5.592, 3.574, 5.973], [1.671, 5.507, 12.441], [9.53, 8.482, 6.317], [0.432, 0.506, 7.646], [6.58, 5.996, 6.03], [1.726, 0.815, 5.368], [1.988, 7.693, 10.736], [4.114, 5.325, 6.964], [0.811, 6.047, 8.657], [7.326, 1.817, 5.692], [7.29, 7.176, 11.258], [5.341, 1.17, 12.692], [4.386, 0.33, 11.744], [4.994, 7.849, 11.459], [1.43, 6.865, 7.405], [7.896, 2.991, 10.93], [1.761, 5.754, 6.254], [8.299, 4.857, 13.168], [0.538, 4.247, 10.41], [8.563, 4.352, 5.422], [3.883, 6.786, 12.306], [5.712, 1.647, 7.806], [4.385, 8.184, 9.922], [5.797, 2.002, 6.235], [8.034, 7.836, 9.941], [2.737, 7.598, 8.035], [9.898, 2.016, 5.726], [8.157, 3.076, 20.818], [9.631, 10.076, 22.203], [3.816, 2.853, 17.604], [9.632, 3.076, 22.203], [1.793, 8.325, 21.1], [2.845, 4.539, 15.183], [0.426, 4.824, 22.571], [2.906, 6.575, 20.815], [7.272, 10.03, 17.043], [5.627, 6.577, 20.621], [8.485, 1.327, 22.631], [3.234, 4.826, 22.629], [8.155, 6.579, 20.819], [6.474, 1.406, 18.909], [5.578, 3.24, 18.459], [0.647, 10.265, 15.097], [0.426, 8.326, 22.574], [6.85, 6.665, 16.888], [5.626, 10.076, 20.622], [5.71, 9.992, 18.403], [4.401, 5.206, 18.035], [0.286, 6.528, 18.467], [0.38, 3.075, 20.615], [5.675, 1.325, 22.578], [2.909, 3.076, 20.815], [8.486, 8.328, 22.632], [4.38, 3.074, 22.205], [4.325, 0.287, 17.221], [7.044, 1.327, 21.107], [3.233, 1.326, 22.628], [1.353, 3.058, 16.962], [1.368, 9.959, 16.951], [7.045, 4.827, 21.105], [1.662, 6.522, 16.956], [5.603, 6.714, 18.505], [0.228, 10.019, 18.618], [0.377, 10.074, 20.616], [6.84, 4.845, 18.906], [0.378, 6.576, 20.616], [8.487, 4.828, 22.631], [8.22, 8.197, 17.033], [7.042, 8.327, 21.108], [1.796, 4.824, 21.1], [1.579, 1.249, 18.95], [2.681, 4.685, 17.112], [2.62, 1.273, 17.142], [6.978, 1.219, 14.904], [4.377, 10.075, 22.206], [1.49, 8.298, 19.054], [8.036, 4.972, 14.738], [1.518, 4.8, 18.956], [8.101, 4.862, 16.949], [1.794, 1.326, 21.099], [9.631, 6.576, 22.203], [9.549, 8.388, 18.485], [5.675, 4.825, 22.575], [9.516, 1.136, 18.261], [4.378, 6.574, 22.205], [5.63, 3.075, 20.621], [8.109, 1.485, 16.524], [9.54, 0.908, 15.262], [9.439, 6.46, 16.81], [3.233, 8.326, 22.627], [6.937, 8.317, 18.983], [0.426, 1.327, 22.571], [9.226, 3.198, 16.765], [1.333, 8.794, 14.019], [9.43, 8.79, 15.505], [10.492, 3.06, 18.432], [2.905, 10.076, 20.816], [8.155, 10.077, 20.819], [5.674, 8.326, 22.58], [0.257, 6.926, 14.826], [5.03, 2.1, 14.716], [1.605, 3.038, 14.926], [3.308, 5.616, 13.854], [8.304, 10.084, 14.32], [2.113, 1.185, 15.172], [2.221, 9.195, 12.435], [2.691, 8.235, 17.619], [7.135, 1.129, 13.031], [9.487, 4.825, 18.625], [4.483, 8.294, 18.188], [6.69, 3.203, 16.81], [8.396, 10.408, 12.521]]}, "structure_after_r2SCAN": {"cell_angstrom": [10.5, 10.5, 28.0], "elements": "O O O Si O Si Si Si Si O O O Si O O Si O O Si O Si O O Si O Si O Si O Si O O O O O Si O O Si O Si O O O O O O Si O O O O O O O Si O Si Si Si Si O Si O O O O O Si O O O O Hf O Hf Hf O O O O O O O O O Hf Hf O O O Hf O Hf O O O O Hf O Hf O O O Hf O Hf Hf O O O O Hf Hf Hf O Hf Hf O Hf O O O Hf Hf Hf O O O Hf O Hf O O O O O O O O Hf O O O Pb Pb Li Li Li O Li Li Li O O O O", "tags": "1010011110010111110000110000100011111101010100100001000111101011010101002212212212222111212111222221221121112122122111121111221212211121211112221111111111111", "positions_angstrom": [[2.893, 5.305, 10.173], [8.64, 5.703, 7.649], [2.195, 9.805, 9.299], [5.654, 4.928, 6.839], [6.681, 10.021, 8.948], [5.974, 0.96, 9.239], [0.653, 4.242, 11.981], [2.613, 6.342, 11.378], [1.596, 4.806, 9.315], [6.353, 4.644, 8.285], [8.553, 8.902, 7.53], [1.346, 2.82, 12.361], [1.719, 0.686, 8.63], [9.157, 2.028, 11.088], [8.198, 6.239, 12.202], [9.272, 0.39, 11.314], [4.645, 0.617, 10.092], [0.336, 0.331, 11.892], [2.967, 1.622, 6.06], [2.766, 3.223, 5.749], [8.082, 9.222, 9.028], [2.188, 3.916, 8.118], [5.896, 6.447, 10.805], [1.459, 1.436, 11.486], [8.873, 7.211, 5.501], [7.969, 4.474, 8.495], [9.904, 9.843, 5.489], [2.728, 4.519, 6.703], [9.842, 4.393, 12.862], [0.227, 0.651, 6.03], [0.451, 7.987, 6.871], [4.494, 1.259, 5.567], [7.417, 3.612, 12.332], [9.15, 10.176, 9.845], [8.283, 4.303, 10.039], [2.875, 8.358, 9.445], [1.43, 1.68, 9.882], [6.47, 8.342, 12.047], [8.563, 2.838, 6.107], [4.202, 9.247, 12.064], [8.208, 5.837, 6.078], [6.788, 2.051, 10.145], [2.876, 1.287, 7.655], [2.798, 0.735, 11.961], [8.455, 3.114, 7.721], [5.592, 3.574, 5.973], [1.627, 5.521, 12.394], [9.53, 8.482, 6.317], [0.432, 0.506, 7.646], [6.58, 5.996, 6.03], [1.726, 0.815, 5.368], [1.995, 7.704, 10.72], [4.114, 5.325, 6.964], [0.811, 6.047, 8.657], [7.326, 1.817, 5.692], [7.278, 7.164, 11.219], [5.284, 1.212, 12.578], [4.349, 0.32, 11.678], [4.996, 7.838, 11.422], [1.43, 6.865, 7.405], [7.871, 2.98, 10.892], [1.761, 5.754, 6.254], [8.264, 4.84, 13.078], [0.528, 4.224, 10.374], [8.563, 4.352, 5.422], [3.887, 6.779, 12.262], [5.712, 1.647, 7.806], [4.396, 8.191, 9.888], [5.797, 2.002, 6.235], [8.03, 7.842, 9.925], [2.737, 7.598, 8.035], [9.898, 2.016, 5.726], [8.079, 3.082, 20.544], [9.553, 10.08, 21.928], [3.696, 2.842, 17.425], [9.554, 3.081, 21.928], [1.715, 8.33, 20.825], [2.881, 4.468, 14.95], [0.348, 4.829, 22.296], [2.828, 6.58, 20.54], [7.202, 10.015, 16.788], [5.549, 6.582, 20.346], [8.407, 1.332, 22.357], [3.156, 4.831, 22.354], [8.077, 6.584, 20.544], [6.415, 1.41, 18.629], [5.477, 3.254, 18.208], [0.559, 10.253, 14.808], [0.348, 8.331, 22.299], [6.756, 6.673, 16.633], [5.548, 10.081, 20.347], [5.641, 10.004, 18.118], [4.34, 5.194, 17.764], [0.224, 6.543, 18.202], [0.302, 3.08, 20.34], [5.597, 1.33, 22.303], [2.831, 3.081, 20.54], [8.408, 8.333, 22.357], [4.302, 3.08, 21.93], [4.267, 0.332, 16.935], [6.966, 1.332, 20.832], [3.155, 1.332, 22.354], [1.268, 3.057, 16.67], [1.278, 9.966, 16.669], [6.967, 4.832, 20.83], [1.589, 6.506, 16.672], [5.502, 6.738, 18.232], [0.152, 10.027, 18.344], [0.299, 10.08, 20.341], [6.76, 4.855, 18.651], [0.3, 6.581, 20.342], [8.409, 4.833, 22.356], [8.14, 8.184, 16.782], [6.964, 8.332, 20.834], [1.718, 4.829, 20.825], [1.51, 1.244, 18.673], [2.615, 4.663, 16.858], [2.523, 1.267, 16.857], [6.912, 1.209, 14.735], [4.299, 10.08, 21.931], [1.426, 8.301, 18.772], [7.948, 4.985, 14.619], [1.453, 4.799, 18.686], [8.015, 4.869, 16.785], [1.716, 1.331, 20.824], [9.553, 6.581, 21.928], [9.473, 8.406, 18.224], [5.597, 4.83, 22.301], [9.437, 1.145, 18.057], [4.3, 6.579, 21.931], [5.552, 3.08, 20.346], [8.028, 1.498, 16.345], [9.466, 0.892, 15.116], [9.354, 6.46, 16.599], [3.155, 8.331, 22.352], [6.85, 8.315, 18.714], [0.348, 1.332, 22.296], [9.134, 3.211, 16.568], [1.301, 8.716, 13.836], [9.348, 8.773, 15.244], [10.434, 3.067, 18.178], [2.827, 10.081, 20.541], [8.076, 10.082, 20.544], [5.596, 8.331, 22.306], [0.178, 6.907, 14.593], [4.956, 2.082, 14.634], [1.619, 3.016, 14.632], [3.52, 5.64, 13.791], [8.183, 10.07, 14.222], [2.019, 1.165, 14.889], [2.231, 9.157, 12.33], [2.594, 8.254, 17.299], [7.054, 1.106, 12.912], [9.427, 4.832, 18.417], [4.402, 8.314, 17.874], [6.585, 3.217, 16.569], [8.31, 10.378, 12.425]]}, "run_times": ["melt and quench of 2 cells with the learned potential PET-MAD, 64 runs (157 atoms): 3,296 to 5,521 s each on 4 vCPUs (AMD EPYC, Intel Xeon).", "r²SCAN relaxation, 126 runs (157 atoms): 100 to 691 s each on 16 vCPUs (AMD EPYC, Intel Xeon).", "HSE06 single point, 4 runs (157 atoms): 333 to 671 s each on 16 vCPUs (AMD EPYC, Intel Xeon)."]}